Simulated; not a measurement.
{"formula": "Ba4Ag3Ge20", "space_group": "Pm-3n", "property": "relaxed structure and ground state", "method": {"name": "BEEF-vdW", "program": "VASP 6.6.1", "in_general": "The crystal is relaxed with density functional theory in VASP, a plane-wave PAW code, using BEEF-vdW, a nonlocal van der Waals functional that was trained on molecules, solids and surfaces, with spin. DFT starts from a learned potential's guess (PET-MAD or PET-OMat) where that lies near the starting structure, and from the starting structure too where the guess goes far. A few collinear magnetic orders are tried wherever a moment survives, and the relaxation keeps the starting symmetry unless such an order lowers it. All this is at 0 K, for perfectly ordered crystals, without zero-point energy, spin–orbit coupling or a Hubbard U. VASP gives the energies, forces and stresses, and our own optimiser moves the atoms and the cell, with the stress corrected for the finite cutoff."}, "structure": {"cell": {"a": 11.11}, "sites": [["Ba", "2a", 0, 0, 0], ["Ba", "6c", 0.25, 0, 0.5], ["Ag", "6d", 0.25, 0.5, 0], ["Ge", "16i", 0.1827, 0.1827, 0.1827], ["Ge", "24k", 0, 0.1145, 0.3065]], "relaxed_in": "BEEF-vdW", "starting_structure": "a calculated one from the Materials Project", "before_relaxation": {"space_group": "Pm-3n", "cell": {"a": 11.02}, "sites": [["Ba", "2a", 0, 0, 0], ["Ba", "6c", 0.25, 0, 0.5], ["Ag", "6d", 0.25, 0.5, 0], ["Ge", "16i", 0.1829, 0.1829, 0.1829], ["Ge", "24k", 0, 0.1152, 0.3073]]}}, "values": {"volume_Å3_per_atom": 25.39, "density_g_per_cm3": 5.63, "formation_energy_eV_per_atom": -0.25, "band_gap_eV": 0.0, "magnetic_order": "none"}, "notes_on_the_results": {"notes": ["Relaxed Ba₄Ag₃Ge₂₀: space group Pm-3n, 54 atoms in the primitive cell, 25.39 Å³ per atom, 5.63 g/cm³", "Neighbours: Ba1 has 20 Ge (8 at 3.52 and 12 at 3.64 Å). Ba2 has 16 Ge (8 at 3.74 and 8 at 4.14 Å) and 4 Ag at 3.93 Å [4 more Ge at 4.33 Å]. Ag has 4 Ge at 2.62 Å and 4 Ba at 3.93 Å. Ge1 has 4 Ge (3 at 2.57 and 1 at 2.59 Å), 4 Ba (1 at 3.52 and 3 at 4.14 Å) and 3 Ag at 4.14 Å [6 more Ge at 4.06 to 4.11 Å]. Ge2 has 3 Ge (1 at 2.54 and 2 at 2.57 Å), 1 Ag at 2.62 Å and 3 Ba (1 at 3.64 and 2 at 3.74 Å) [1 more Ba at 4.33 Å].", "Formation energy: −0.250 eV per atom, from bcc Ba (space group Im-3m), fcc Ag (space group Fm-3m) and Ge (space group Fd-3m).", "Magnetism: no moments survive from a start with parallel spins.", "Band gap (BEEF-vdW): none, so it is a metal. Its Fermi level lies about 0.1 eV below a gap of about 0.4 eV, with 2 holes between them for every 54 atoms. The density of states at the Fermi level, averaged over about 0.1 eV, is 0.32 per eV per atom."]}, "run_times": {"this_calculation": ["The learned potential PET-MAD, first guess at the structure, which DFT may not use (54 atoms): 9 s on 4 vCPUs (AMD EPYC).", "VASP, BEEF-vdW single point, 2 runs (54 atoms): 8.6 min (4 k-points, spin-polarised, light settings) and 22 min (32 k-points) on 32 vCPUs (AMD EPYC).", "The learned potential PET-OMat, finite-difference Hessian to precondition DFT's relaxation (54 atoms): 10 s on 4 vCPUs (AMD EPYC).", "VASP, BEEF-vdW relaxation (54 atoms, 3×3×3 k-mesh, 6 steps): 60 min on 32 vCPUs (AMD EPYC).", "VASP, BEEF-vdW single point with band energies (54 atoms, 32 k-points, bands at 26 k-points): 90 min on 32 vCPUs (AMD EPYC).", "Together these used 96 vCPU-hours."]}}